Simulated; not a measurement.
{"formula": "ZrNi4P2", "space_group": "P4_2/mnm", "property": "optical response and colour of a metal", "method": {"name": "r²SCAN", "program": "dft", "known_error": "In our tests on 21 metals, its reflectance near 633 nm missed the measured one by 4 percentage points in the median, but by 19 to 28 in copper, TiN and AuAl₂, and in an earlier test by 38 in VN."}, "notes": ["The spectrum is that of independent particles, without local fields or spin–orbit coupling. The free electrons' damping isn't calculated, but taken as 0.1 eV. The transitions between bands are smeared by 0.1 eV, and their lifetimes, which would smooth peaks and dips, are left out.", "A reflectance is a flat surface's at normal incidence, and the colour is that of its mirror reflection in daylight. They and ε are means over polarisations. The film is free-standing and has that mean ε, and the sunlight is AM1.5G. The sphere is far smaller than the wavelength, and a value for a range is a mean over photon energy.", "The lowest plasmon is taken as the first energy at which ε₁ rises through zero with an ε₂ under 2, or under 5 if that zero is sharp. The strongest peak of energy loss can lie far higher. Over 8 eV ε₁ often grazes zero, so the plasmon can be many eV wide, and another zero could have counted. Its energy hasn't been tested against measurement."], "values": {"unscreened_plasma_energy_of_free_electrons_eV": 3.31, "least_unscreened_plasma_energy_over_polarisations_eV": 3.17, "polarisation_of_plasmon_and_onset": "along c", "lowest_plasmon_eV": 19.99, "interband_onset_eV": null, "reflectance_percent": {"450 nm": 43, "550 nm": 43, "633 nm": 46, "650 nm": 48}, "permittivity_at_633_nm": {"ε1": -0.39, "ε2": 12}, "interband_ε2": {"0.5 eV": 77, "0.75 eV": 57, "1 eV": 36, "1.25 eV": 26, "1.5 eV": 20, "2 eV": 12, "3 eV": 11, "5 eV": 8.9}, "plasmonic_quality_−ε1/ε2_at_633_nm": 0.03, "colour_CIELAB": {"L*": 72, "a*": 2, "b*": 1, "C*": 2}, "sunlight_absorbed_by_an_opaque_piece_percent": 44, "daylight_through_a_10_nm_film_percent": 34, "width_of_hyperbolic_range_eV": 0.0, "absorption_of_a_small_sphere_in_water_um2_per_um3": {"400 to 700 nm": 17, "700 to 1350 nm": 6.3}, "mean_interband_ε2_from_800_to_2500_nm": 40}, "structure": {"cell": {"a": 6.895, "c": 3.546}, "sites": [["Zr", "2a", 0, 0, 0], ["Ni", "8i", 0.1656, 0.5843, 0], ["P", "4f", 0.2803, 0.2803, 0]], "relaxed_in": "r²SCAN", "starting_structure": "a calculated one from the Materials Project"}, "ground_state": {"method": "r²SCAN", "program": "dft", "energy_above_hull_meV_per_atom": 0, "magnetic_order": "none"}, "notes_on_the_results": {"notes": ["The DFT code found the electrons' ground state again for the spectrum, with its own PAW datasets, at the structure that an earlier build had relaxed. The spectrum's ε₁ includes, at each photon energy, the part from the empty bands above those that are summed, and from the atoms' cores where their datasets allow that.", "The free electrons' plasma energy is 3.31 eV (3.2 across c and 3.6 along c). The plasmon is given for light polarised along c, where the crystal conducts best. That polarisation's ε₁ first rises through zero at 1.95 eV, but with an ε₂ of 12 that is too damped to count as a plasmon. The lowest zero that is sharp, or has little loss, is the plasmon at 19.99 eV.", "For light polarised along c, the ε₂ of the transitions between bands is already over 1 at 0.3 eV, the lowest energy that is looked at, so no onset is given. A clear window, in which it stays under 1 just above the plasmon, is looked for only where the plasmon lies under 5 eV.", "At 633 nm, by axis, ε is −0.69 + 12i across c and 0.22 + 12i along c. Depending on the polarisation, it reflects 47% across c and 44% along c, a contrast of 2 points by the unrounded values.", "The absorption of a small sphere of it in water has no strong, clear peak between 0.5 and 5 eV, but rises to 43 μm² per μm³ by 5 eV. The sphere's plasmon needs ε₁ near −3.5 and a small ε₂.", "From 5.99 eV to 6.81 eV, ε₁ is negative for one polarisation and positive for another, and that is the widest of several such stretches. But to count as hyperbolic it has to be larger in size than ε₂ in both, and no such range is 0.05 eV wide. Within that stretch it comes nearest at 6.36 eV, where ε is 0.49 + 7.9i across c and −0.43 + 7.6i along c."]}, "run_times": {"this_property": ["r²SCAN single point with independent-particle optics (14 atoms, 350 k-points, 107 empty bands, k·p interpolation between 175 of the k-points): 42 s on 16 vCPUs (Intel Xeon)."]}}